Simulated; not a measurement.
{"formula": "RuIrO4", "space_group": "Cmmm", "property": "optical response and colour of a metal", "method": {"name": "r²SCAN", "program": "dft", "known_error": "In our tests on 21 metals, its reflectance near 633 nm missed the measured one by 4 percentage points in the median, but by 19 to 28 in copper, TiN and AuAl₂, and in an earlier test by 38 in VN."}, "notes": ["The spectrum is that of independent particles, without local fields or spin–orbit coupling. The free electrons' damping isn't calculated, but taken as 0.1 eV. The transitions between bands are smeared by 0.1 eV, and their lifetimes, which would smooth peaks and dips, are left out.", "A reflectance is a flat surface's at normal incidence, and the colour is that of its mirror reflection in daylight. They and ε are means over polarisations. The film is free-standing and has that mean ε, and the sunlight is AM1.5G. The sphere is far smaller than the wavelength, and a value for a range is a mean over photon energy. The dip is the lowest clear local minimum from 390 to 750 nm, and its place is only rough.", "These are the figures of the magnetic order that is given, and can change much with that order. The plasma energy and colour can be far off if the moments are false. Its magnetic order, with its orbitals, has less symmetry than the structure, and so adds to any difference between polarisations. Domains, or warmth, would average that part out.", "The lowest plasmon is taken as the first energy at which ε₁ rises through zero with an ε₂ under 2, or under 5 if that zero is sharp. The strongest peak of energy loss can lie far higher. Over 8 eV ε₁ often grazes zero, so the plasmon can be many eV wide, and another zero could have counted. Its energy hasn't been tested against measurement.", "The remaining notes are on the crystal's structure and ground state.", "Without a U, r²SCAN can turn an insulating oxide or halide with moments into a metal.", "The magnetic orders were compared without spin–orbit coupling, which is strong on Ru, and can change which is lowest.", "r²SCAN can give a metal moments that are too large, or that the real one lacks, and can choose the wrong order."], "structure": {"cell": {"a": 6.348, "b": 6.344, "c": 3.137}, "sites": [["Ru", "2a", 0, 0, 0], ["Ir", "2c", 0.5, 0, 0.5], ["O", "4h", 0.1919, 0, 0.5], ["O", "4i", 0, 0.307, 0]], "relaxed_in": "r²SCAN", "starting_structure": "a calculated one from the Open Quantum Materials Database"}, "values": {"unscreened_plasma_energy_of_free_electrons_eV": 2.48, "least_unscreened_plasma_energy_over_polarisations_eV": 1.99, "polarisation_of_plasmon_and_onset": "along b", "lowest_plasmon_eV": 8.67, "interband_onset_eV": null, "reflectance_percent": {"450 nm": 19, "550 nm": 23, "633 nm": 40, "650 nm": 42}, "permittivity_at_633_nm": {"ε1": -1.8, "ε2": 6.2}, "dip_in_reflectance": {"wavelength_nm": 490, "reflectance_percent": 13}, "interband_ε2": {"0.5 eV": 55, "0.75 eV": 32, "1 eV": 20, "1.25 eV": 14, "1.5 eV": 9.8, "2 eV": 5.6, "3 eV": 4.3, "5 eV": 5.7}, "plasmonic_quality_−ε1/ε2_at_633_nm": 0.29, "colour_CIELAB": {"L*": 57, "a*": 20, "b*": 12, "C*": 24}, "sunlight_absorbed_by_an_opaque_piece_percent": 56, "daylight_through_a_10_nm_film_percent": 71, "width_of_hyperbolic_range_eV": 0.0, "absorption_of_a_small_sphere_in_water_um2_per_um3": {"400 to 700 nm": 19, "700 to 1350 nm": 13}, "mean_interband_ε2_from_800_to_2500_nm": 24}, "ground_state": {"method": "r²SCAN", "program": "dft", "energy_above_hull_meV_per_atom": 0, "magnetic_order": "antiferromagnetic"}, "notes_on_the_results": {"notes": ["The free electrons' plasma energy is 2.48 eV (2.1 along a, 3.2 along b and 2.0 along c). The plasmon is given for light polarised along b, where the crystal conducts best. That polarisation's ε₁ first rises through zero at 2.18 eV, but with an ε₂ of 2.8 that is too damped to count as a plasmon. With such a loss a zero counts only if its width is under a fifth of its energy, and this one's width is 0.69 eV. The lowest zero that is sharp, or has little loss, is the plasmon at 8.67 eV.", "Up to 8 eV, the mean ε₂ of the transitions between bands has local peaks of 6.5 at 3.7 eV, 6.8 at 5.7 eV and 8.0 at 7.5 eV. For light polarised along b, the ε₂ of the transitions between bands is already over 1 at 0.3 eV, the lowest energy that is looked at, so no onset is given. A clear window, in which it stays under 1 just above the plasmon, is looked for only where the plasmon lies under 5 eV.", "At 633 nm, by axis, ε is −0.63 + 4.3i along a, −1.4 + 4.7i along b and −3.3 + 9.4i along c. Depending on the polarisation, it reflects 33% along a, 38% along b and 50% along c, a contrast of 18 points by the unrounded values.", "Between 0.5 and 5 eV, a small sphere of it in water absorbs with its most prominent peak at 2.09 eV, where its cross-section for each volume is 33 μm² per μm³ and ε is −0.72 + 3.6i for the polarisation that absorbs most. The sphere's plasmon needs ε₁ near −3.5 and a small ε₂.", "From 2.05 eV to 2.41 eV, ε₁ is negative for one polarisation and positive for another, and that is the widest of several such stretches. But to count as hyperbolic it has to be larger in size than ε₂ in both, and no such range is 0.05 eV wide. Within that stretch it comes nearest at 2.19 eV, where ε is 1.3 + 2.6i along a, 0.07 + 2.7i along b and −2.4 + 5.1i along c."]}, "run_times": {"this_property": ["r²SCAN single point with independent-particle optics (12 atoms, 720 k-points, 63 empty bands, spin-polarised): 40 min on 16 vCPUs (AMD EPYC)."]}}